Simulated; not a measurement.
{"formula": "Ho2RuB6", "space_group": "Pbam", "property": "electric field gradients and quadrupole couplings", "method": {"name": "r²SCAN", "program": "our DFT code", "known_error": "In our tests on 74 crystals, 83 quadrupole couplings of various elements lay typically 10% from the measured ones, and within 25% four times in five, though small ones can be far off."}, "notes": ["The gradients are for atoms at rest. Vzz is the tensor's principal value of largest size. A coupling is the size of eQVzz/h, for the isotope's tabulated quadrupole moment Q (Stone, IAEA, INDC(NDS)-0833, 2021). A site's number counts its element's sites in the structure's order.", "In our tests on five metals of lanthanides with 4f in the core, each relaxed in both codes, our DFT code's and VASP's gradients at atoms other than the lanthanide and Pt differed by up to a quarter, and small ones and their asymmetries by more.", "Any hyperfine field from the 4f moments of Ho is left out.", "The remaining notes are on the crystal's structure and ground state.", "Ho is calculated as trivalent, with its 4f electrons held in the core, so their moment and levels are left out. Its PAW file is pslibrary's, regenerated with an added f projector that was set by agreement with VASP."], "caution": "Some of these results are doubtful; see the notes after them.", "values": {"sites": {"Ho1": {"Vzz_1e21_V_per_m2": null}, "Ho2": {"Vzz_1e21_V_per_m2": null}, "Ru": {"Vzz_1e21_V_per_m2": -3.17, "asymmetry": 0.19, "isotope": "101Ru", "quadrupole_coupling_size_MHz": 35.2, "highest_NQR_line_MHz": 10.5}, "B1": {"Vzz_1e21_V_per_m2": 0.51, "asymmetry": 0.27, "Vzz_axis": "along c", "isotope": "11B", "quadrupole_coupling_size_MHz": 0.496, "highest_NQR_line_MHz": 0.251}, "B2": {"Vzz_1e21_V_per_m2": 0.8, "asymmetry": 0.39, "Vzz_axis": "along c", "isotope": "11B", "quadrupole_coupling_size_MHz": 0.786, "highest_NQR_line_MHz": 0.403}, "B3": {"Vzz_1e21_V_per_m2": 0.9, "asymmetry": 0.07, "Vzz_axis": "at 65° to its shortest bond (to B)", "isotope": "11B", "quadrupole_coupling_size_MHz": 0.883, "highest_NQR_line_MHz": 0.442}, "B4": {"Vzz_1e21_V_per_m2": 1.04, "asymmetry": 0.49, "Vzz_axis": "along c", "isotope": "11B", "quadrupole_coupling_size_MHz": 1.02, "highest_NQR_line_MHz": 0.531}, "B5": {"Vzz_1e21_V_per_m2": 0.77, "asymmetry": 0.89, "Vzz_axis": "along c", "isotope": "11B", "quadrupole_coupling_size_MHz": 0.752, "highest_NQR_line_MHz": 0.422}, "B6": {"Vzz_1e21_V_per_m2": 0.71, "asymmetry": 0.31, "Vzz_axis": "along c", "isotope": "11B", "quadrupole_coupling_size_MHz": 0.698, "highest_NQR_line_MHz": 0.355}}}, "structure": {"cell": {"a": 9.098, "b": 11.461, "c": 3.64}, "sites": [["Ho", "4g", 0.0562, 0.1272, 0], ["Ho", "4g", 0.1777, 0.4141, 0], ["Ru", "4g", 0.1378, 0.6789, 0], ["B", "4h", 0.0166, 0.2872, 0.5], ["B", "4h", 0.0537, 0.5672, 0.5], ["B", "4h", 0.1104, 0.9695, 0.5], ["B", "4h", 0.132, 0.8147, 0.5], ["B", "4h", 0.2093, 0.2336, 0.5], ["B", "4h", 0.2476, 0.58, 0.5]], "relaxed_in": "r²SCAN", "starting_structure": "a calculated one from the Materials Project"}, "ground_state": {"method": "r²SCAN", "program": "our DFT code", "energy_above_hull_meV_per_atom": 0, "magnetic_order_without_4f_moments": "none"}, "notes_on_the_results": {"notes": ["In 10²¹ V/m², Vzz comes out as −3.87 (asymmetry 0.01) at Ho1 and −6.45 (asymmetry 0.31) at Ho2. That isn't given as a value, since the 4f electrons are frozen as a round shell, which leaves out their own gradient.", "By Löwdin's projections, B2's p orbital along the axis of Vzz holds 0.83 electrons, and the two across it 0.86 each on average; B3's p orbital along the axis of Vzz holds 0.77 electrons, and the two across it 0.91 each on average; B4's p orbital along the axis of Vzz holds 0.81 electrons, and the two across it 0.87 each on average. These counts move charge from anions to cations, so they compare only between sites with like neighbours, and to about 0.03 electron. In our tests an imbalance of under 0.2 electron followed the gradient poorly.", "At Ru, a coarser mesh of k-points may change the gradient by up to a quarter, or by 0.04 × 10²¹ V/m² where it is small.", "Where the asymmetry is near 1, Vzz's sign and axis say little."]}, "run_times": {"this_property": ["Our DFT code, r²SCAN single point with electric field gradients, 2 runs (36 atoms): 14 s (144 k-points) and 23 s (240 k-points) on 16 vCPUs (AMD EPYC).", "Our DFT code, r²SCAN single point (36 atoms, 240 k-points): 34 s on 16 vCPUs (AMD EPYC).", "Together these used 19 vCPU-minutes."]}}